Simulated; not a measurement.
{"material": "amorphous SiO₂/largely crystalline HfO₂ with an oxide layer of 75% Ba and 25% Ca", "family": "dipole layers between amorphous silica and largely crystalline hafnia", "design": {"dopant": "Ca", "codopant": "Ba", "share": 75}, "added_cations_1e14_per_cm2": {"Ba": 5.44, "Ca": 1.81}, "method": "Learned potentials made this structure. NEP89 quenched the two films, and PET-MAD relaxed them, and then, with every mass set to 25 u, melted the middle of the stack at 5000 K, held it at 3200 K for 4.5 ps, cooled it to 1400 K in 9 ps and then to 100 K, and relaxed it. r²SCAN at 500 eV (PAW, Γ point, dipole correction) then relaxed it for up to 12 steps, towards 0.12 eV/Å. Atoms tagged 0 stayed where the potentials put them, and those tagged 2 moved as one body. The undoped stacks' and crystalline oxides' values were calculated beforehand in the DFT code, with the same PAW files. A threshold shift is the vacuum step of a blank, which is the same stack with a layer of HfO₂, less this stack's.", "check_against_measurements": "This method missed its check: for six elements, differences between mean shifts were 0.32 V off, where 0.25 was allowed and predicting no change gives 0.44. That supports a large change's direction, and not its size. The other quantities are unchecked. No measured shift was compared for Ba. No measured shift was compared for Ca.", "limits": "There is no silicon channel, gate metal or fixed charge, and the layer was put at the interface by hand. The potentials have no explicit long-range electrostatics. PET-MAD's energies favour large dipoles more than r²SCAN's do, so it probably exaggerates differences between layers. The slab's free faces can set its gap. The melt's height is fixed by an assumed volume for each oxide, which the added thickness mostly repeats.", "note": "This is one small glass. Its step scatters from glass to glass by 0.6 to 1.2 V, depending on the layer, so only the mean of many is a prediction. A state's shares are as the DFT code divides it among the atoms, and another division would give other shares.", "zero_of_the_shifts": "The blank only adds HfO₂ to HfO₂, which should shift nothing, yet its vacuum step lies 0.26 ± 0.05 V from that of the stack with no layer, for an unknown cause. So the zero of these shifts is unsure by about that much, and those from the blank were mostly more negative than the measured ones.", "threshold_shift_of_all_cells_V": {"mean": -1.33, "standard_error": 0.085, "cells": 128, "mean_from_the_stack_with_no_layer": -1.065}, "r2SCAN": {"vacuum_step_hafnia_less_silica_eV": -1.408, "slab_gap_eV": 3.616, "highest_filled_state_shares": {"Si": 0.06, "O": 0.94, "Hf": 0.0, "Ba": 0.01, "Ca": 0.0}, "lowest_empty_state_shares": {"Si": 0.0, "O": 0.38, "Hf": 0.61, "Ba": 0.01, "Ca": 0.0}, "threshold_shift_V": -0.37, "largest_force_left_eV_per_angstrom": 0.371, "dopants": {"Ba": {"effective_coordination_number": 5.85, "oxygen_bond_angstrom": 2.713, "share_of_its_oxygens_on_Si": 0.61, "share_of_its_oxygens_on_Hf": 0.58}, "Ca": {"effective_coordination_number": 5.13, "oxygen_bond_angstrom": 2.358, "share_of_its_oxygens_on_Si": 0.62, "share_of_its_oxygens_on_Hf": 0.62}}, "Si_O_Si_bridges": 37, "oxygens_on_one_Si": 22, "O_O_bonds": 0}, "structure_from_the_learned_potentials": {"cell_angstrom": [10.5, 10.5, 30.0], "elements": "Si O O Si O O O O O O O O O O Si O O O O Si O Si O Si O O O Si O O Si O Si Si O O O O O Si O O Si Si Si Si Si O O O O O O Si Si O O O Si Si Si Si O O O O O O Si Si O O O O O Hf O O Hf Hf O O O Hf Hf O Hf O Hf O O Hf O O O O O O O O O O Hf Hf O Hf O Hf Hf Hf O O Hf O O O O O O O O Hf O O O O O O Hf O O Hf O Hf Hf O Hf O Hf Hf Hf O O O O O O O O O Ba Ba Ba Ca Ba O Ba Ca O Ba", "tags": "0110000011001011011111110101001001100110111010111110011011000011000001101222211212122212221112222212212111211111211122111211212112221111222121221111111111111111", "positions_angstrom": [[5.218, 5.362, 8.245], [9.636, 7.463, 12.4], [10.184, 3.705, 9.687], [4.324, 3.213, 6.356], [1.137, 1.319, 6.172], [6.629, 0.207, 6.374], [0.399, 10.289, 8.326], [4.559, 6.758, 7.686], [2.437, 4.203, 13.291], [4.272, 1.956, 19.416], [2.836, 3.386, 5.714], [2.194, 7.564, 6.902], [0.699, 8.219, 10.336], [7.838, 1.337, 8.492], [2.108, 2.338, 9.542], [1.091, 5.798, 11.664], [4.456, 1.588, 6.485], [8.976, 9.574, 9.755], [9.706, 9.942, 16.312], [7.487, 8.266, 19.639], [5.224, 5.426, 9.822], [4.018, 10.203, 9.585], [3.25, 1.172, 9.61], [6.971, 3.951, 14.09], [0.028, 6.51, 5.754], [9.481, 6.268, 10.138], [10.154, 7.907, 7.907], [0.022, 6.964, 11.163], [5.563, 3.87, 5.48], [4.366, 4.037, 7.779], [4.152, 9.756, 12.769], [4.326, 9.26, 6.534], [7.028, 4.199, 6.182], [9.132, 4.882, 9.32], [7.716, 4.471, 9.844], [3.38, 8.829, 8.898], [7.637, 2.713, 6.39], [4.306, 9.793, 11.14], [6.209, 5.086, 15.073], [1.472, 2.885, 6.451], [9.724, 0.749, 18.567], [6.764, 0.267, 10.734], [6.336, 0.827, 14.679], [0.607, 7.782, 6.584], [1.644, 4.242, 11.906], [0.201, 0.11, 6.705], [8.091, 0.472, 9.942], [8.547, 3.99, 14.557], [4.168, 8.322, 13.525], [3.466, 2.835, 17.047], [2.692, 10.282, 13.255], [1.792, 2.91, 8.042], [9.182, 0.542, 6.393], [7.124, 6.259, 15.874], [10.198, 2.528, 10.786], [9.522, 5.233, 7.803], [6.727, 4.35, 12.581], [2.465, 3.57, 10.617], [10.381, 8.952, 9.139], [7.81, 1.194, 6.89], [5.103, 0.162, 6.926], [3.623, 8.076, 7.473], [0.879, 1.565, 10.26], [8.897, 1.611, 10.892], [5.194, 0.178, 8.534], [0.514, 9.245, 5.87], [6.644, 5.122, 7.477], [0.252, 3.848, 5.978], [9.777, 5.136, 6.216], [2.989, 2.504, 18.547], [0.259, 3.312, 12.129], [8.309, 4.967, 5.494], [9.242, 2.336, 20.429], [5.392, 8.423, 22.695], [5.394, 5.704, 22.511], [1.896, 6.959, 24.092], [1.895, 5.705, 22.511], [9.594, 4.398, 18.57], [9.364, 3.877, 16.469], [5.39, 1.703, 24.084], [7.984, 9.051, 18.325], [3.641, 0.41, 24.449], [8.599, 7.113, 19.887], [7.142, 9.541, 22.981], [0.143, 4.296, 22.998], [1.89, 3.178, 22.702], [4.663, 7.601, 17.9], [7.139, 2.851, 24.518], [8.889, 1.703, 24.087], [8.892, 3.182, 22.706], [1.367, 9.208, 18.293], [8.924, 5.246, 20.341], [6.994, 0.913, 19.188], [7.142, 8.105, 24.515], [1.886, 0.455, 22.498], [8.896, 5.71, 22.517], [8.889, 0.456, 22.498], [1.894, 8.425, 22.694], [0.238, 4.423, 20.874], [0.14, 2.85, 24.52], [5.391, 0.452, 22.497], [0.295, 5.158, 15.918], [3.642, 4.293, 22.991], [0.154, 2.733, 19.114], [3.267, 7.632, 16.447], [5.222, 5.749, 20.317], [3.644, 8.107, 24.513], [2.016, 5.468, 20.379], [0.782, 0.328, 17.231], [2.561, 8.767, 14.872], [8.196, 2.212, 16.808], [3.753, 4.531, 20.921], [5.393, 6.957, 24.094], [7.257, 9.436, 20.803], [6.076, 7.488, 19.627], [2.145, 10.472, 15.834], [7.139, 0.409, 24.454], [3.646, 5.662, 24.466], [4.827, 9.519, 18.464], [8.241, 7.032, 14.97], [0.342, 2.486, 17.017], [3.643, 9.542, 22.977], [7.035, 4.681, 20.656], [7.767, 0.1, 14.687], [7.143, 5.662, 24.471], [6.259, 2.477, 14.409], [8.893, 8.428, 22.703], [3.542, 9.678, 20.83], [8.781, 0.458, 20.297], [5.393, 3.178, 22.699], [0.15, 5.663, 24.474], [1.889, 1.703, 24.085], [0.817, 6.987, 19.929], [5.128, 0.206, 19.954], [7.926, 0.281, 17.029], [3.393, 7.005, 19.855], [0.144, 9.544, 22.979], [0.138, 0.409, 24.454], [8.895, 6.96, 24.099], [1.747, 8.79, 20.148], [7.142, 4.296, 22.996], [0.043, 9.698, 20.816], [3.64, 2.851, 24.515], [0.147, 8.106, 24.513], [1.818, 1.385, 18.82], [4.892, 5.493, 18.374], [6.119, 7.305, 16.593], [2.065, 3.834, 19.048], [5.959, 0.643, 16.258], [7.927, 5.347, 16.972], [6.068, 3.185, 17.733], [10.079, 7.367, 17.388], [2.824, 5.169, 15.812], [10.031, 5.809, 13.937], [5.951, 2.848, 10.59], [0.884, 7.864, 14.675], [6.839, 6.577, 11.284], [9.29, 8.97, 14.168], [5.226, 0.301, 13.549], [3.102, 1.936, 14.493]]}, "structure_after_r2SCAN": {"cell_angstrom": [10.5, 10.5, 30.0], "elements": "Si O O Si O O O O O O O O O O Si O O O O Si O Si O Si O O O Si O O Si O Si Si O O O O O Si O O Si Si Si Si Si O O O O O O Si Si O O O Si Si Si Si O O O O O O Si Si O O O O O Hf O O Hf Hf O O O Hf Hf O Hf O Hf O O Hf O O O O O O O O O O Hf Hf O Hf O Hf Hf Hf O O Hf O O O O O O O O Hf O O O O O O Hf O O Hf O Hf Hf O Hf O Hf Hf Hf O O O O O O O O O Ba Ba Ba Ca Ba O Ba Ca O Ba", "tags": "0110000011001011011111110101001001100110111010111110011011000011000001101222211212122212221112222212212111211111211122111211212112221111222121221111111111111111", "positions_angstrom": [[5.218, 5.362, 8.245], [9.632, 7.391, 12.325], [10.165, 3.634, 9.63], [4.324, 3.213, 6.356], [1.137, 1.319, 6.172], [6.629, 0.207, 6.374], [0.399, 10.289, 8.326], [4.559, 6.758, 7.686], [2.379, 4.174, 13.301], [4.06, 1.788, 19.325], [2.836, 3.386, 5.714], [2.194, 7.564, 6.902], [0.719, 8.21, 10.314], [7.838, 1.337, 8.492], [2.102, 2.329, 9.538], [1.14, 5.792, 11.618], [4.456, 1.588, 6.485], [8.981, 9.563, 9.754], [9.587, 9.764, 16.108], [7.292, 8.082, 19.435], [5.223, 5.403, 9.817], [4.005, 10.206, 9.552], [3.258, 1.182, 9.591], [6.872, 3.807, 13.948], [0.028, 6.51, 5.754], [9.524, 6.216, 10.106], [10.154, 7.907, 7.907], [0.057, 6.932, 11.11], [5.563, 3.87, 5.48], [4.366, 4.037, 7.779], [4.088, 9.667, 12.661], [4.326, 9.26, 6.534], [7.028, 4.199, 6.182], [9.144, 4.843, 9.303], [7.72, 4.458, 9.82], [3.38, 8.829, 8.898], [7.637, 2.713, 6.39], [4.316, 9.765, 11.068], [6.133, 4.978, 14.895], [1.472, 2.885, 6.451], [9.462, 0.637, 18.329], [6.76, 0.252, 10.713], [6.249, 0.72, 14.539], [0.607, 7.782, 6.584], [1.647, 4.232, 11.887], [0.201, 0.11, 6.705], [8.093, 0.457, 9.94], [8.445, 3.823, 14.418], [4.084, 8.22, 13.371], [3.403, 2.703, 16.954], [2.624, 10.21, 13.108], [1.792, 2.91, 8.042], [9.182, 0.542, 6.393], [7.094, 6.123, 15.631], [10.189, 2.505, 10.772], [9.522, 5.233, 7.803], [6.63, 4.189, 12.439], [2.471, 3.559, 10.608], [10.381, 8.952, 9.139], [7.81, 1.194, 6.89], [5.103, 0.162, 6.926], [3.623, 8.076, 7.473], [0.896, 1.551, 10.284], [8.905, 1.576, 10.896], [5.194, 0.178, 8.534], [0.514, 9.245, 5.87], [6.644, 5.122, 7.477], [0.252, 3.848, 5.978], [9.777, 5.136, 6.216], [2.826, 2.328, 18.404], [0.226, 3.347, 12.089], [8.309, 4.967, 5.494], [9.666, 1.776, 20.568], [5.065, 8.129, 22.481], [5.066, 5.41, 22.297], [1.568, 6.664, 23.878], [1.567, 5.411, 22.297], [9.115, 3.93, 18.487], [9.21, 3.683, 16.328], [5.063, 1.409, 23.87], [7.803, 9.016, 18.22], [3.313, 0.116, 24.235], [8.444, 6.953, 19.655], [6.814, 9.247, 22.767], [-0.185, 4.002, 22.784], [1.562, 2.884, 22.488], [4.703, 7.6, 17.526], [6.812, 2.556, 24.304], [8.562, 1.409, 23.872], [8.565, 2.887, 22.491], [1.207, 9.076, 18.135], [8.578, 5.072, 20.127], [6.8, 0.925, 19.414], [6.814, 7.811, 24.3], [1.558, 0.16, 22.283], [8.569, 5.415, 22.303], [8.562, 0.162, 22.284], [1.567, 8.131, 22.48], [-0.09, 4.284, 20.654], [-0.187, 2.556, 24.306], [5.063, 0.158, 22.282], [0.128, 5.03, 15.893], [3.315, 3.999, 22.777], [-0.016, 2.498, 18.986], [3.24, 7.611, 16.189], [4.77, 5.767, 20.22], [3.316, 7.812, 24.299], [1.724, 5.226, 20.216], [0.648, 0.174, 17.033], [2.444, 8.667, 14.661], [7.938, 2.089, 16.66], [3.494, 4.281, 20.672], [5.066, 6.663, 23.879], [6.983, 9.157, 20.636], [5.938, 7.225, 19.317], [2.014, 10.355, 15.659], [6.812, 0.114, 24.239], [3.318, 5.367, 24.252], [4.777, 9.406, 18.359], [8.198, 6.847, 14.689], [0.177, 2.285, 16.776], [3.316, 9.247, 22.763], [6.711, 4.511, 20.438], [7.712, 0.044, 14.514], [6.816, 5.368, 24.257], [6.131, 2.364, 14.306], [8.566, 8.134, 22.489], [3.273, 9.494, 20.628], [8.627, 0.184, 20.12], [5.065, 2.883, 22.485], [-0.177, 5.368, 24.26], [1.562, 1.409, 23.871], [0.755, 6.706, 19.38], [4.929, 0.068, 19.904], [7.847, 0.143, 16.771], [3.081, 6.848, 20.332], [-0.183, 9.249, 22.765], [-0.19, 0.114, 24.24], [8.568, 6.666, 23.885], [1.548, 8.529, 19.971], [6.815, 4.001, 22.782], [-0.238, 9.3, 20.607], [3.313, 2.557, 24.3], [-0.18, 7.812, 24.299], [1.663, 1.195, 18.6], [4.322, 5.661, 18.178], [6.173, 7.276, 16.29], [1.825, 3.625, 18.85], [5.86, 0.424, 16.096], [7.838, 5.271, 16.806], [5.978, 3.1, 17.875], [9.909, 7.261, 17.178], [2.655, 5.073, 15.926], [10.054, 5.681, 13.828], [5.918, 2.786, 10.397], [0.785, 7.717, 14.565], [6.864, 6.482, 11.296], [9.205, 8.857, 13.984], [5.149, 0.194, 13.437], [3.064, 1.856, 14.409]]}, "run_times": ["melt and quench of 2 cells with the learned potential PET-MAD, 64 runs (160 atoms): 2,040 to 4,809 s each on 4 vCPUs (AMD EPYC, Intel Xeon).", "r²SCAN relaxation, 128 runs (160 atoms): 93 to 1,182 s each on 16 vCPUs (AMD EPYC, Intel Xeon).", "HSE06 single point, 4 runs (160 atoms): 399 to 710 s each on 16 vCPUs (AMD EPYC, Intel Xeon)."]}